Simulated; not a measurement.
{"formula": "Ba2Mg5Ag4", "space_group": "Fmmm", "property": "optical response and colour of a metal", "method": {"name": "r²SCAN", "program": "dft", "known_error": "In our tests on 21 metals, its reflectance near 633 nm missed the measured one by 4 percentage points in the median, but by 19 to 28 in copper, TiN and AuAl₂, and in an earlier test by 38 in VN."}, "notes": ["The spectrum is that of independent particles, without local fields or spin–orbit coupling. The free electrons' damping isn't calculated, but taken as 0.1 eV. The transitions between bands are smeared by 0.1 eV, and their lifetimes, which would smooth peaks and dips, are left out.", "A reflectance is a flat surface's at normal incidence, and the colour is that of its mirror reflection in daylight. They and ε are means over polarisations. The film is free-standing and has that mean ε, and the sunlight is AM1.5G. The sphere is far smaller than the wavelength, and a value for a range is a mean over photon energy.", "r²SCAN puts the filled d bands of Ag too high, so any transitions from them begin too low, in a true metal by some tenths of an eV.", "The lowest plasmon is taken as the first energy at which ε₁ rises through zero with an ε₂ under 2, or under 5 if that zero is sharp. The strongest peak of energy loss can lie far higher. Over 8 eV ε₁ often grazes zero, so the plasmon can be many eV wide, and another zero could have counted. Its energy hasn't been tested against measurement."], "structure": {"cell": {"a": 6.334, "b": 11.288, "c": 16.383}, "sites": [["Ba", "8i", 0, 0, 0.3544], ["Mg", "4a", 0, 0, 0], ["Mg", "8e", 0.25, 0.25, 0], ["Mg", "8f", 0.25, 0.25, 0.25], ["Ag", "16m", 0, 0.1441, 0.1325]], "relaxed_in": "r²SCAN", "starting_structure": "a calculated one from the Alexandria database"}, "values": {"unscreened_plasma_energy_of_free_electrons_eV": 3.74, "least_unscreened_plasma_energy_over_polarisations_eV": 3.49, "polarisation_of_plasmon_and_onset": "along c", "lowest_plasmon_eV": 8.45, "interband_onset_eV": null, "reflectance_percent": {"450 nm": 65, "550 nm": 69, "633 nm": 71, "650 nm": 71}, "permittivity_at_633_nm": {"ε1": -12, "ε2": 12}, "interband_ε2": {"0.5 eV": 108, "0.75 eV": 63, "1 eV": 36, "1.25 eV": 22, "1.5 eV": 17, "2 eV": 11, "3 eV": 5.2, "5 eV": 2.3}, "plasmonic_quality_−ε1/ε2_at_633_nm": 1.0, "colour_CIELAB": {"L*": 86, "a*": 1, "b*": 3, "C*": 3}, "sunlight_absorbed_by_an_opaque_piece_percent": 28, "daylight_through_a_10_nm_film_percent": 37, "width_of_hyperbolic_range_eV": 0.0, "absorption_of_a_small_sphere_in_water_um2_per_um3": {"400 to 700 nm": 27, "700 to 1350 nm": 4.3}, "mean_interband_ε2_from_800_to_2500_nm": 45}, "ground_state": {"method": "r²SCAN", "program": "dft", "energy_above_hull_meV_per_atom": 50, "magnetic_order": "none"}, "notes_on_the_results": {"notes": ["The free electrons' plasma energy is 3.74 eV (3.5 along a, 3.7 along b and 4.0 along c). The plasmon is given for light polarised along c, where the crystal conducts best. With the transitions between bands, the lowest plasmon lies at 8.45 eV, where that polarisation's ε₁ rises through zero and ε₂, with the free electrons' part, is 0.75.", "Up to 8 eV, the mean ε₂ of the transitions between bands has a local peak of 2.7 at 5.4 eV. For light polarised along c, the ε₂ of the transitions between bands is already over 1 at 0.3 eV, the lowest energy that is looked at, so no onset is given. A clear window, in which it stays under 1 just above the plasmon, is looked for only where the plasmon lies under 5 eV.", "At 633 nm, depending on the polarisation, it reflects 68% along a, 68% along b and 76% along c, a contrast of 9 points by the unrounded values.", "Between 0.5 and 5 eV, a small sphere of it in water absorbs with its most prominent peak at 4.05 eV, where its cross-section for each volume is 172 μm² per μm³ and ε is −2.9 + 2.1i for the polarisation that absorbs most. The sphere's plasmon needs ε₁ near −3.5 and a small ε₂."]}, "run_times": {"this_property": ["r²SCAN single point with independent-particle optics (11 atoms, 240 k-points, 120-point k-mesh for the optics, 166 bands, k·p interpolation between the k-points): 1.9 min on 4 vCPUs (AMD EPYC)."]}}